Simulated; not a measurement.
{"formula": "Mg3Ge2O5(OH)4", "space_group": "P31m", "property": "band gap", "method": {"name": "HSE06, without phonons or spin–orbit coupling, but for the values that name the coupling", "program": "dft", "known_error": "In our tests on crystals other than halides to which it gave 4 to 6 eV, HSE06 missed 14 measured band gaps by 0.4 eV on average, nearly always too narrow, and 28 edges of absorption by as much, either way."}, "structure": {"cell": {"a": 5.4, "c": 7.397}, "sites": [["Mg", "3c", 0.33, 0, 0], ["Ge", "2b", "1/3", "2/3", 0.3888], ["O", "1a", 0, 0, 0.1528], ["O", "2b", "1/3", "2/3", 0.1573], ["O", "3c", 0.5811, 0, 0.4837], ["O", "3c", 0.6647, 0, 0.8726], ["H", "1a", 0, 0, 0.2827], ["H", "3c", 0.6575, 0, 0.7423]], "relaxed_in": "r²SCAN+rVV10", "starting_structure": "a calculated one from the Open Quantum Materials Database"}, "values": {"band_gap_eV": 4.82, "gap_type": "direct", "valence_top_at": "Γ", "conduction_bottom_at": "Γ", "least_direct_gap_eV": 4.82, "band_gap_with_spin_orbit_eV": 4.81}, "ground_state": {"method": "r²SCAN+rVV10", "program": "dft", "energy_above_hull_meV_per_atom": 0, "band_gap_eV": 3.54, "magnetic_order": "none"}, "notes_on_the_results": {"notes": ["The valence bands are as high at A, to within 0.01 eV.", "The gap with spin–orbit coupling is HSE06's, less the 0.01 eV that the coupling takes from the gap in r²SCAN on this structure."]}, "run_times": {"this_property": ["HSE06 single point (18 atoms, 24 k-points): 12 s on 16 vCPUs (AMD EPYC).", "r²SCAN single point, 2 runs (18 atoms): 6 s (48 k-points) and 12 s (245 k-points) on 4 vCPUs (AMD EPYC).", "r²SCAN single point with band energies, 2 runs (18 atoms, 48 k-points): 7 s (bands at 7 k-points) and 18 s (bands at 55 k-points) on 4 vCPUs.", "r²SCAN+SOC single point with band energies (18 atoms, 48 k-points, with a search for the band edges over many further k-points): 19 s on 16 vCPUs (AMD EPYC).", "Together these used 11 vCPU-minutes.", "Of these, the runs added for a study of the band edges with spin–orbit coupling (methods run: r²SCAN, r²SCAN+SOC) used 7.9 vCPU-minutes.", "A calculation may also rest on runs that weren't added for it."]}}